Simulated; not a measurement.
{"material": "ZrB₂ on BeTe(001)", "family": "semiconductors under one contact", "design": {"semiconductor": "BeTe", "face": "(001)", "contact": "ZrB2"}, "name": "ZrB₂ on BeTe(001)", "semiconductor": "BeTe", "semiconductor_face": "(001)", "contact": "ZrB2", "contact_structure": "AlB₂ type", "contact_space_group": "P6/mmm", "spin": "none, so any magnetic order is left out", "terminating_element": null, "segregated_element": null, "method": "Periodic cells of alternating semiconductor and contact, each with two interfaces and its own orientation of the contact, which takes the strain. The learned potential PET-MAD chose each cell's endings and arrangement. Our DFT code then relaxed all but the semiconductor's middle in r²SCAN (PAW, 480 eV). A barrier joins r²SCAN's Fermi level to the bulk's HSE06 band edges through the electrostatic potential in that middle, with spin–orbit coupling in the valence edge. It and the interface energy are means of the cell's two interfaces. The interface energy is against the bulk semiconductor and the strained contact, whose strain energy is the learned potential's, at the chemical potentials given, which are in the middle of any range that is left free, and against the pure element for any added atoms. That with no reservoir has each cell at the potentials that favour it least, of those that the two crystals allow. A relaxation has settled once its forces are under 0.12 eV/Å and the next step promises under 0.03 eV, or once they are under 0.35 eV/Å and two steps have gained under 0.03 eV.", "check_against_measurements": {"summary": "The calculated electron barriers were compared with 84 published values, for cleanly laid metals and a few silicides on 16 semiconductors, and their difference between two semiconductors under one contact was 0.42 eV off (root mean square), or 0.38 eV without two partly finished cases. Diamond, SiC, GaN and ZnO were then set aside, as their barriers had been 0.6 to 1.2 eV off in separate checks of changing the contact, and on the other eleven it was 0.30 eV off, against 0.58 eV for predicting none, with barriers that were 0.16 eV too low on average, and nearly 0.4 eV on ZnS, ZnTe and CdTe. The difference between two contacts on one III–V crystal was worse than predicting none, and so was that between two nitrides or other such compounds on Si or Ge. On Ge, counting a later comparison, six of the seven contacts that were calculated under 0.35 eV measure 0.49 to 0.60. The ordered alloys, InAs, GaSb, AlSb, AlP, BP, BAs, BeTe, CdSe, the polar faces of CdS, compound contacts on any of these but Si and Ge, hole barriers, interface energies and the effect of changing the face are unchecked.", "properties": {"electron barrier": {"bar": "missed, with an error in a change of 0.42 eV, against a bar of 0.40 and 1.50 for predicting no change, once two partly finished cases are counted", "least_change_taken_as_resolved": "0.45 eV"}}, "failed": {"a barrier's change between two contacts on one III–V crystal": "an error in a change of 0.22 eV, against a bar of 0.40 and 0.17 for predicting no change", "a barrier's change between two nitrides or other such compounds on Si or Ge": "an error in a change of 0.36 eV, against a bar of 0.40 and 0.26 for predicting no change"}}, "notes": ["with one cell, the barrier is that of the arrangement found, and another search could give a different one", "every interface is clean and at 0 K; the search lets the outer 3 to 4 Å of each crystal mix, which for a reactive metal can take up most or all of the contact, as that may be only 11 Å thick", "the search is short and can miss the lowest arrangement, and the barriers have no image lowering or band bending", "the k-mesh is shifted to leave out the zone's centre, so states at a band's very edge aren't sampled; a negative barrier means that the Fermi level lies in the band, and its size is rough", "VASP supplied the band edges' small steps from the k-mesh to the true extrema, and the spin–orbit shift"], "caution": "Some of these results are doubtful; see the notes after them.", "electron_barrier_eV": 0.9, "hole_barrier_eV": 1.51, "hse06_band_gap_eV": 2.41, "interface_energy_J_per_m2": 1.59, "interface_energy_with_no_reservoir_J_per_m2": 3.26, "values_are": "means over the cells", "cells_without_a_result": 0, "barrier_standard_error_eV": 0.14, "barrier_standard_error_is": "from the 0.14 eV by which such a contact's cells usually scatter", "chemical_potentials_against_the_elements_eV": {"Be": -0.47, "Te": -0.47, "Zr": -1.6, "B": -0.8}, "cells": [{"contact_face": "(0001)", "contact_strains_percent": [3.2, -0.7], "area_angstrom2": 80.1, "formula": "B72Be40Te45Zr45", "electron_barrier_eV": 0.9, "hole_barrier_eV": 1.51, "interface_energy_J_per_m2": 1.59, "k_mesh": [6, 2, 1], "largest_force_eV_per_angstrom": 0.071, "relaxation_settled": true, "thickest_mixed_layer_angstrom": 0.0, "contact_atoms": 117, "contact_atoms_over_3.6_angstrom_from_the_semiconductors": 99, "structure_from_the_learned_potential": {"lattice_angstrom": [[4.002, 4.002, 0.0], [-12.007, 8.005, 0.0], [-6.915, 2.92, 41.428]], "species": ["B", "B", "B", "B", "B", "B", "B", "B", "B", "B", "B", "B", "B", "B", "B", "B", "B", "B", "Zr", "Zr", "Zr", "Zr", "Zr", "Zr", "Zr", "Zr", "Zr", "Te", "Te", "Te", "Te", "Te", "Be", "Be", "Be", "Be", "Be", "Te", "Te", "Te", "Te", "Te", "Be", "Be", "Be", "Be", "Be", "Te", "Te", "Te", "Te", "Te", "Be", "Be", "Be", "Be", "Be", "Te", "Te", "Te", "Te", "Te", "Be", "Be", "Be", "Be", "Be", "Te", "Te", "Te", "Te", "Te", "Be", "Be", "Be", "Be", "Be", "Te", "Te", "Te", "Te", "Te", "Be", "Be", "Be", "Be", "Be", "Te", "Te", "Te", "Te", "Te", "Be", "Be", "Be", "Be", "Be", "Te", "Te", "Te", "Te", "Te", "Be", "Be", "Be", "Be", "Be", "Te", "Te", "Te", "Te", "Te", "Zr", "Zr", "Zr", "Zr", "Zr", "Zr", "Zr", "Zr", "Zr", "B", "B", "B", "B", "B", "B", "B", "B", "B", "B", "B", "B", "B", "B", "B", "B", "B", "B", "Zr", "Zr", "Zr", "Zr", "Zr", "Zr", "Zr", "Zr", "Zr", "B", "B", "B", "B", "B", "B", "B", "B", "B", "B", "B", "B", "B", "B", "B", "B", "B", "B", "Zr", "Zr", "Zr", "Zr", "Zr", "Zr", "Zr", "Zr", "Zr", "B", "B", "B", "B", "B", "B", "B", "B", "B", "B", "B", "B", "B", "B", "B", "B", "B", "B", "Zr", "Zr", "Zr", "Zr", "Zr", "Zr", "Zr", "Zr", "Zr"], "cartesian_positions_angstrom": [[-0.885, 3.54, -15.42], [-7.096, 8.449, -15.421], [-10.67, 9.324, -15.419], [-9.318, 10.67, -15.418], [-7.562, 10.208, -15.418], [-8.448, 7.091, -15.416], [-10.224, 7.546, -15.417], [-0.42, 1.781, -15.416], [0.468, 4.899, -15.414], [2.242, 4.443, -15.416], [-2.659, 3.987, -15.413], [-5.322, 8.003, -15.414], [0.003, 6.645, -15.41], [-7.984, 5.346, -15.41], [-1.77, 7.109, -15.402], [-6.211, 4.882, -15.403], [-3.117, 5.766, -15.402], [-4.864, 6.226, -15.401], [-8.876, 8.864, -13.765], [-1.34, 5.318, -13.761], [0.898, 3.124, -13.766], [-6.638, 6.673, -13.761], [-5.798, 9.779, -13.717], [-2.184, 2.211, -13.713], [-4.41, 4.396, -13.699], [-3.57, 7.601, -13.698], [-11.994, 7.999, -13.694], [-7.985, 5.815, -11.355], [-0.015, 6.215, -11.355], [-7.954, 10.106, -11.338], [-0.046, 1.9, -11.338], [-4.003, 6.004, -11.294], [-10.004, 10.007, -9.906], [-5.979, 9.98, -9.892], [-2.022, 2.022, -9.894], [-2.01, 6.011, -9.86], [-5.993, 5.995, -9.857], [1.982, 4.006, -8.527], [-9.982, 8.0, -8.53], [-1.979, 4.006, -8.498], [-6.018, 7.997, -8.494], [-5.999, 4.0, -8.472], [4.004, 4.002, -7.097], [-3.989, 4.007, -7.059], [0.01, 3.997, -7.057], [-8.013, 8.011, -7.058], [-4.009, 8.003, -7.059], [0.002, 1.99, -5.679], [-8.007, 6.004, -5.671], [-8.005, 10.014, -5.678], [0.006, 6.002, -5.672], [-4.001, 6.004, -5.667], [-6.004, 10.006, -4.245], [-2.001, 6.004, -4.245], [-6.004, 6.004, -4.245], [2.001, 2.001, -4.245], [-2.001, 2.001, -4.245], [-10.006, 8.005, -2.83], [-2.001, 8.005, -2.83], [-6.004, 8.005, -2.83], [2.001, 4.002, -2.83], [-2.001, 4.002, -2.83], [-4.002, 8.005, -1.415], [0.0, 4.002, -1.415], [-4.002, 4.002, -1.415], [-8.005, 8.005, -1.415], [4.002, 4.002, -1.415], [-8.005, 6.004, 0.0], [0.0, 6.004, 0.0], [-4.002, 6.004, 0.0], [-8.005, 10.006, 0.0], [0.0, 2.001, 0.0], [-2.001, 6.004, 1.415], [2.001, 2.001, 1.415], [-2.001, 2.001, 1.415], [-6.004, 6.004, 1.415], [-6.004, 10.006, 1.415], [-2.001, 8.005, 2.83], [2.001, 4.002, 2.83], [-2.001, 4.002, 2.83], [-6.004, 8.005, 2.83], [-10.006, 8.005, 2.83], [0.0, 4.002, 4.245], [-8.005, 8.005, 4.245], [4.002, 4.002, 4.245], [-4.002, 4.002, 4.245], [-4.002, 8.005, 4.245], [-0.002, 6.007, 5.669], [-8.004, 10.0, 5.668], [-0.003, 2.0, 5.664], [-4.013, 6.004, 5.677], [-7.995, 6.001, 5.676], [-5.998, 9.998, 7.056], [-10.011, 9.996, 7.055], [-2.009, 6.013, 7.057], [-2.002, 2.012, 7.059], [-6.006, 6.005, 7.1], [1.998, 3.999, 8.464], [-10.013, 7.987, 8.491], [-1.998, 4.02, 8.494], [-2.0, 7.981, 8.526], [-6.01, 8.028, 8.527], [-0.012, 0.011, 9.852], [0.007, 3.99, 9.859], [-3.983, 3.978, 9.893], [-8.034, 8.033, 9.894], [-4.006, 8.007, 9.908], [-0.002, 1.994, 11.29], [-7.91, 6.057, 11.335], [-4.101, 5.952, 11.339], [0.222, 5.984, 11.35], [-8.214, 10.031, 11.354], [-6.015, 6.02, 13.695], [1.591, 2.439, 13.696], [-1.614, 1.598, 13.697], [-3.802, 3.823, 13.714], [-8.236, 8.215, 13.718], [-7.339, 11.377, 13.761], [-0.695, 4.672, 13.761], [-5.15, 9.138, 13.768], [-2.888, 6.91, 13.772], [-0.243, 2.892, 15.402], [0.218, 1.145, 15.403], [1.1, 4.238, 15.403], [2.876, 3.8, 15.404], [-8.667, 10.031, 15.411], [0.636, 6.011, 15.411], [-2.023, 3.348, 15.414], [-10.012, 8.691, 15.416], [-1.11, 6.475, 15.418], [-6.467, 7.791, 15.421], [-5.568, 4.248, 15.421], [-4.228, 5.588, 15.421], [-7.806, 6.451, 15.422], [-6.923, 9.567, 15.419], [-3.342, 8.698, 15.423], [-4.69, 7.345, 15.424], [-2.47, 5.123, 15.423], [-9.567, 6.916, 15.423], [-2.904, 6.909, 17.181], [-3.794, 3.795, 17.18], [-5.128, 9.134, 17.181], [-6.017, 6.02, 17.183], [-7.353, 11.359, 17.176], [-8.241, 8.246, 17.181], [-1.57, 1.573, 17.172], [1.543, 2.464, 17.172], [-0.679, 4.684, 17.175], [-2.463, 5.125, 18.947], [0.649, 6.013, 18.947], [-4.687, 7.35, 18.95], [-5.577, 4.236, 18.948], [-6.912, 9.574, 18.949], [-7.802, 6.46, 18.95], [2.872, 3.792, 18.944], [-10.026, 8.685, 18.946], [-0.24, 2.901, 18.946], [-1.117, 6.47, 18.948], [-2.006, 3.357, 18.945], [-3.342, 8.695, 18.95], [-4.23, 5.582, 18.95], [-9.569, 6.917, 18.948], [-6.455, 7.806, 18.949], [0.216, 1.136, 18.946], [-8.678, 10.031, 18.948], [1.106, 4.248, 18.944], [-2.902, 6.911, 20.717], [-3.792, 3.797, 20.714], [-5.128, 9.136, 20.717], [-6.016, 6.022, 20.714], [-7.351, 11.359, 20.717], [-8.241, 8.246, 20.716], [-1.568, 1.574, 20.713], [1.544, 2.464, 20.715], [-0.679, 4.686, 20.715], [-2.464, 5.126, 22.481], [0.651, 6.016, 22.483], [-4.687, 7.351, 22.484], [-5.576, 4.238, 22.482], [-6.912, 9.575, 22.484], [-7.8, 6.462, 22.484], [2.873, 3.793, 22.486], [-10.025, 8.686, 22.485], [-0.239, 2.903, 22.485], [-1.116, 6.472, 22.484], [-2.006, 3.359, 22.484], [-3.34, 8.698, 22.482], [-4.23, 5.583, 22.483], [-9.568, 6.919, 22.486], [-6.455, 7.808, 22.484], [0.218, 1.137, 22.486], [-8.678, 10.031, 22.487], [1.108, 4.25, 22.484], [-2.902, 6.912, 24.253], [-3.792, 3.799, 24.253], [-5.127, 9.136, 24.254], [-6.015, 6.024, 24.253], [-7.35, 11.36, 24.261], [-8.241, 8.249, 24.257], [-1.566, 1.575, 24.257], [1.545, 2.466, 24.261], [-0.677, 4.689, 24.253]]}, "structure_relaxed_in_r2scan": {"lattice_angstrom": [[4.002, 4.002, 0.0], [-12.007, 8.005, 0.0], [-6.916, 2.916, 41.406]], "species": ["B", "B", "B", "B", "B", "B", "B", "B", "B", "B", "B", "B", "B", "B", "B", "B", "B", "B", "Zr", "Zr", "Zr", "Zr", "Zr", "Zr", "Zr", "Zr", "Zr", "Te", "Te", "Te", "Te", "Te", "Be", "Be", "Be", "Be", "Be", "Te", "Te", "Te", "Te", "Te", "Be", "Be", "Be", "Be", "Be", "Te", "Te", "Te", "Te", "Te", "Be", "Be", "Be", "Be", "Be", "Te", "Te", "Te", "Te", "Te", "Be", "Be", "Be", "Be", "Be", "Te", "Te", "Te", "Te", "Te", "Be", "Be", "Be", "Be", "Be", "Te", "Te", "Te", "Te", "Te", "Be", "Be", "Be", "Be", "Be", "Te", "Te", "Te", "Te", "Te", "Be", "Be", "Be", "Be", "Be", "Te", "Te", "Te", "Te", "Te", "Be", "Be", "Be", "Be", "Be", "Te", "Te", "Te", "Te", "Te", "Zr", "Zr", "Zr", "Zr", "Zr", "Zr", "Zr", "Zr", "Zr", "B", "B", "B", "B", "B", "B", "B", "B", "B", "B", "B", "B", "B", "B", "B", "B", "B", "B", "Zr", "Zr", "Zr", "Zr", "Zr", "Zr", "Zr", "Zr", "Zr", "B", "B", "B", "B", "B", "B", "B", "B", "B", "B", "B", "B", "B", "B", "B", "B", "B", "B", "Zr", "Zr", "Zr", "Zr", "Zr", "Zr", "Zr", "Zr", "Zr", "B", "B", "B", "B", "B", "B", "B", "B", "B", "B", "B", "B", "B", "B", "B", "B", "B", "B", "Zr", "Zr", "Zr", "Zr", "Zr", "Zr", "Zr", "Zr", "Zr"], "cartesian_positions_angstrom": [[-0.886, 3.545, -15.406], [-7.097, 8.446, -15.408], [-10.668, 9.324, -15.408], [-9.321, 10.672, -15.409], [-7.566, 10.206, -15.409], [-8.449, 7.099, -15.403], [-10.222, 7.55, -15.408], [-0.417, 1.786, -15.408], [0.466, 4.893, -15.402], [2.238, 4.441, -15.408], [-2.657, 3.99, -15.403], [-5.325, 8.003, -15.403], [-0.002, 6.645, -15.399], [-7.98, 5.347, -15.398], [-1.771, 7.108, -15.395], [-6.212, 4.885, -15.394], [-3.119, 5.763, -15.397], [-4.862, 6.23, -15.398], [-8.887, 8.87, -13.715], [-1.351, 5.316, -13.713], [0.907, 3.12, -13.717], [-6.63, 6.679, -13.714], [-5.804, 9.775, -13.695], [-2.183, 2.214, -13.693], [-4.425, 4.398, -13.697], [-3.558, 7.595, -13.695], [-11.997, 7.997, -13.723], [-7.982, 5.798, -11.337], [-0.017, 6.221, -11.336], [-7.938, 10.125, -11.32], [-0.06, 1.884, -11.323], [-4.001, 6.005, -11.28], [-10.002, 10.006, -9.948], [-5.972, 9.982, -9.913], [-2.028, 2.026, -9.915], [-2.01, 6.004, -9.885], [-5.989, 6.006, -9.884], [1.978, 4.005, -8.52], [-9.98, 8.004, -8.519], [-1.982, 4.005, -8.483], [-6.016, 8.004, -8.481], [-6.002, 4.004, -8.472], [4.004, 4.003, -7.11], [-3.994, 4.003, -7.07], [0.008, 3.998, -7.068], [-8.009, 8.011, -7.067], [-4.007, 8.003, -7.067], [0.004, 1.994, -5.666], [-8.007, 6.006, -5.656], [-8.007, 10.015, -5.666], [0.003, 6.002, -5.656], [-4.002, 6.002, -5.654], [-6.004, 10.006, -4.245], [-2.001, 6.004, -4.245], [-6.004, 6.004, -4.245], [2.001, 2.001, -4.245], [-2.001, 2.001, -4.245], [-10.006, 8.005, -2.83], [-2.001, 8.005, -2.83], [-6.004, 8.005, -2.83], [2.001, 4.002, -2.83], [-2.001, 4.002, -2.83], [-4.002, 8.005, -1.415], [0.0, 4.002, -1.415], [-4.002, 4.002, -1.415], [-8.005, 8.005, -1.415], [4.002, 4.002, -1.415], [-8.005, 6.004, 0.0], [0.0, 6.004, 0.0], [-4.002, 6.004, 0.0], [-8.005, 10.006, 0.0], [0.0, 2.001, 0.0], [-2.001, 6.004, 1.415], [2.001, 2.001, 1.415], [-2.001, 2.001, 1.415], [-6.004, 6.004, 1.415], [-6.004, 10.006, 1.415], [-2.001, 8.005, 2.83], [2.001, 4.002, 2.83], [-2.001, 4.002, 2.83], [-6.004, 8.005, 2.83], [-10.006, 8.005, 2.83], [0.0, 4.002, 4.245], [-8.005, 8.005, 4.245], [4.002, 4.002, 4.245], [-4.002, 4.002, 4.245], [-4.002, 8.005, 4.245], [-0.003, 6.007, 5.656], [-8.002, 10.003, 5.656], [-0.0, 2.002, 5.655], [-4.011, 6.007, 5.667], [-7.998, 6.001, 5.667], [-5.998, 10.0, 7.07], [-10.006, 10.0, 7.068], [-2.007, 6.011, 7.069], [-2.002, 2.009, 7.068], [-6.004, 6.005, 7.111], [2.001, 4.004, 8.472], [-10.009, 7.991, 8.482], [-1.998, 4.019, 8.484], [-1.999, 7.982, 8.522], [-6.006, 8.03, 8.524], [0.001, 0.016, 9.885], [-0.0, 3.991, 9.887], [-3.975, 3.975, 9.918], [-8.034, 8.037, 9.918], [-4.002, 8.009, 9.951], [-0.004, 2.001, 11.287], [-7.894, 6.072, 11.328], [-4.119, 5.941, 11.329], [0.212, 5.988, 11.338], [-8.212, 10.031, 11.336], [-6.015, 6.02, 13.727], [1.586, 2.455, 13.705], [-1.609, 1.58, 13.71], [-3.799, 3.826, 13.704], [-8.235, 8.211, 13.704], [-7.342, 11.384, 13.715], [-0.687, 4.661, 13.717], [-5.139, 9.127, 13.734], [-2.892, 6.918, 13.73], [-0.245, 2.891, 15.406], [0.222, 1.146, 15.406], [1.1, 4.239, 15.408], [2.878, 3.8, 15.407], [-8.666, 10.036, 15.409], [0.637, 6.008, 15.409], [-2.019, 3.352, 15.409], [-10.012, 8.689, 15.409], [-1.115, 6.474, 15.414], [-6.463, 7.796, 15.42], [-5.57, 4.246, 15.419], [-4.222, 5.592, 15.418], [-7.81, 6.449, 15.418], [-6.915, 9.57, 15.413], [-3.34, 8.696, 15.422], [-4.689, 7.348, 15.421], [-2.463, 5.124, 15.414], [-9.57, 6.917, 15.415], [-2.9, 6.91, 17.18], [-3.792, 3.797, 17.181], [-5.13, 9.134, 17.181], [-6.016, 6.021, 17.182], [-7.349, 11.361, 17.178], [-8.24, 8.245, 17.18], [-1.571, 1.574, 17.172], [1.547, 2.463, 17.173], [-0.679, 4.682, 17.178], [-2.463, 5.122, 18.946], [0.648, 6.012, 18.941], [-4.689, 7.348, 18.948], [-5.578, 4.234, 18.945], [-6.913, 9.572, 18.945], [-7.803, 6.459, 18.943], [2.871, 3.791, 18.944], [-10.026, 8.682, 18.944], [-0.241, 2.9, 18.942], [-1.116, 6.472, 18.945], [-2.005, 3.36, 18.943], [-3.34, 8.697, 18.949], [-4.228, 5.583, 18.943], [-9.568, 6.92, 18.946], [-6.454, 7.808, 18.946], [0.218, 1.137, 18.943], [-8.676, 10.033, 18.942], [1.108, 4.249, 18.943], [-2.903, 6.911, 20.707], [-3.791, 3.797, 20.709], [-5.127, 9.135, 20.71], [-6.015, 6.021, 20.709], [-7.35, 11.358, 20.709], [-8.241, 8.246, 20.711], [-1.567, 1.574, 20.708], [1.544, 2.464, 20.708], [-0.677, 4.685, 20.708], [-2.464, 5.124, 22.475], [0.649, 6.014, 22.472], [-4.689, 7.348, 22.473], [-5.577, 4.235, 22.47], [-6.914, 9.572, 22.475], [-7.803, 6.46, 22.471], [2.872, 3.79, 22.475], [-10.026, 8.683, 22.476], [-0.241, 2.9, 22.473], [-1.115, 6.473, 22.472], [-2.004, 3.359, 22.471], [-3.34, 8.698, 22.476], [-4.229, 5.584, 22.47], [-9.566, 6.919, 22.474], [-6.454, 7.808, 22.473], [0.219, 1.137, 22.476], [-8.677, 10.032, 22.475], [1.11, 4.25, 22.475], [-2.902, 6.911, 24.234], [-3.792, 3.795, 24.237], [-5.126, 9.134, 24.237], [-6.014, 6.024, 24.236], [-7.349, 11.355, 24.244], [-8.244, 8.245, 24.239], [-1.564, 1.575, 24.238], [1.544, 2.467, 24.244], [-0.678, 4.687, 24.236]]}}], "notes_on_the_results": {"notes": ["in cell 1 the two interfaces together are rich in the semiconductor's anions, as the search could choose among a face's endings and add atoms; a real contact with fewer to draw on could have another barrier", "the search could add or remove atoms at the chemical potentials given, as if from a reservoir, and the interface energy includes what that gained; had the two crystals been their only source, with pure elements left over, the same cells would give 3.26 J/m², or less if those elements reacted in turn"]}, "run_times": ["structure search with the learned potential PET-MAD, 7 runs (148 to 247 atoms): 417 to 1,421 s each on 16 vCPUs (AMD EPYC, Intel Xeon).", "r²SCAN relaxation in our DFT code (202 atoms): 168 s on 16 vCPUs (AMD EPYC).", "r²SCAN single point in our DFT code (202 atoms): 1,385 s on 16 vCPUs (AMD EPYC)."]}